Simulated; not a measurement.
{"formula": "Ba3PuTi2O9", "space_group": "P-3m1", "property": "electric field gradients and quadrupole couplings", "method": {"name": "r²SCAN+U (U = 1 eV on Pu and 1.4 eV on Ti)", "program": "dft", "known_error": "In our tests on 74 crystals, none a known magnet or with a U, 83 quadrupole couplings lay typically 10% from the measured ones, but small ones can be far off, and in four salts with nearly degenerate d orbitals Fe's Mössbauer splittings were mostly 1.6 to 3 times too large."}, "notes": ["The gradients are for atoms at rest. Vzz is the tensor's principal value of largest size. A coupling is the size of eQVzz/h, for the isotope's tabulated quadrupole moment Q (Stone, IAEA, INDC(NDS)-0833, 2021). A site's number counts its element's sites in the structure's order.", "Spin–orbit coupling is left out, which can move the gradients at and beside Pu. In our tests it moved some heavy elements' by next to nothing, and Bi's in Bi₂Se₃ by over half.", "The gradients are those of the magnetic state, whose order, uneven filling of the orbitals or slight distortion can give a site a gradient or an asymmetry that the structure's symmetry forbids. Where it makes a site's atoms differ, the largest is given. An NQR line leaves out the hyperfine field of that order, which would split it.", "The remaining notes are on the crystal's structure and ground state.", "r²SCAN+U can choose the wrong magnetic order, or give one to a crystal that really has none."], "caution": "The crystal's structure or ground state is in some doubt; see the notes after the results.", "values": {"sites": {"Ba1": {"Vzz_1e21_V_per_m2": 2.94, "asymmetry": 0.0, "isotope": "137Ba", "quadrupole_coupling_size_MHz": 16.8, "highest_NQR_line_MHz": 8.38}, "Ba2": {"Vzz_1e21_V_per_m2": 0.31, "asymmetry": 0.01, "isotope": "137Ba", "quadrupole_coupling_size_MHz": 1.75, "highest_NQR_line_MHz": 0.877}, "Pu": {"Vzz_1e21_V_per_m2": null}, "Ti": {"Vzz_1e21_V_per_m2": 0.4, "asymmetry": 0.0, "Vzz_axis": "along c", "isotope": "49Ti", "quadrupole_coupling_size_MHz": 2.4, "highest_NQR_line_MHz": 0.515}, "O1": {"Vzz_1e21_V_per_m2": 2.73, "asymmetry": 0.15, "isotope": "17O", "quadrupole_coupling_size_MHz": 1.69, "highest_NQR_line_MHz": 0.505}, "O2": {"Vzz_1e21_V_per_m2": 1.53, "asymmetry": 0.19, "isotope": "17O", "quadrupole_coupling_size_MHz": 0.948, "highest_NQR_line_MHz": 0.283}}}, "structure": {"cell": {"a": 5.819, "c": 7.216}, "sites": [["Ba", "1a", 0, 0, 0], ["Ba", "2d", "1/3", "2/3", 0.3179], ["Pu", "1b", 0, 0, 0.5], ["Ti", "2d", "1/3", "2/3", 0.8416], ["O", "3e", 0.5, 0, 0], ["O", "6i", 0.1756, 0.8244, 0.6833]], "relaxed_in": "r²SCAN+U (U = 1 eV on Pu and 1.4 eV on Ti)", "starting_structure": "a calculated one from the Alexandria database"}, "ground_state": {"method": "r²SCAN+U", "program": "dft", "energy_above_hull_meV_per_atom": 16, "magnetic_order": "antiferromagnetic", "kind_of_order_is_decided_in_this_method": false}, "notes_on_the_results": {"notes": ["In 10²¹ V/m², Vzz comes out as −33.0 (asymmetry 0.00) at Pu. That isn't given as a value, since the f shell may be partly filled, and this calculation can't be relied on for which of its orbitals are filled.", "The remaining notes are on the crystal's structure and ground state.", "The ground state's moments on plutonium are the spins alone, without the orbital moments that spin–orbit coupling brings. The real moments on plutonium, and their order, may be quite different, or they may vanish.", "The magnetic order is undecided, since the lowest states are too close to rank with confidence.", "The gap depends on the order: in r²SCAN+U and on the same k-points, another state, with a net moment of 4.0 μB per formula unit, has a gap that is 0.09 eV narrower.", "The electrons with a U may settle in several states, and this is the lowest that a search found in this cell."]}, "run_times": {"this_property": ["r²SCAN+U single point with electric field gradients (30 atoms, 144 k-points, spin-polarised): 78 s on 16 vCPUs (Intel Xeon)."]}}